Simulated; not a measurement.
{"step": "Ru(acac)(CO)2* → Ru(acac)(CO)* + CO*", "abbreviations": {"acac": "acetylacetonate, C5H7O2"}, "face": "Ru(10-11)", "about": "Part of a network of reactions for the thermal atomic layer deposition of Ru on itself. The slab was cut from the crystal at rev-vdW-DF2's lattice (a = 2.711, c = 4.276 Å), and is 6.5 Å thick, with its lowest 50% of atoms held. In rev-vdW-DF2 its surface energy is 10% above that of the lowest face that was tried, (0001). In rev-vdW-DF2's tests of this slab with Cl, CO and an adatom, a finer k-mesh than the energies' moved an energy of adsorption by up to 0.02 eV (1.0%), a wider cell (where the site was the same) by 0.008 eV (0.4%), and more held layers by 0.09 eV (4.8%), where the percentages are of those energies' mean size.", "method": "Plane-wave PAW DFT in our DFT code. rev-vdW-DF2 made the structures and vibrations, from starts that learned potentials proposed, and r²SCAN+rVV10, optB88-vdW and RPBE are single points on those structures. optB88-vdW is close kin to rev-vdW-DF2, so their agreement shows little, and RPBE has no dispersion, so it binds large fragments too weakly. A star marks what is adsorbed. Each fragment is alone in its cell on a clean face, where a film that grows is crowded and rough. Energies are electronic, with no zero-point energy unless they say so. The slab is Ru96, with its lowest 48 atoms held, in a cell of 1.59 nm² by 25 Å, with a dipole correction. Its k-mesh is 2×2 shifted for structures and 2×2 shifted for energies, which are extrapolated from a Gaussian smearing of 0.2 eV. Each energy had a search for lower electronic states. rev-vdW-DF2's also tested for a magnet, and the other methods have spin only where it found one. Wavenumbers are with the slab held still, so by the reduced mass the stretch of a bond to one of its atoms is too low, by up to about half where that atom is much the lighter. Reactants and products are each at their lowest found, and apart, from runs that aren't among those timed here. Atoms count as bonded within 1.22 times the sum of their covalent radii plus 0.1 Å, and hollows of different stacking aren't told apart.", "search": "The learned potential PET-MAD began 18 scans and 40 guesses with the bonds half made, and refined the lowest, which it also tried at 24 other places. Another learned potential climbed from 32 copies of the lowest tops. DFT tried 3 of the lowest paths, and a lower one may exist. Moves between sites and conformers are taken to be faster than the step. One calculator jumped between all these structures, which is the likely cause of any warning on its trajectory's energy.", "known_errors": ["Against 15 barriers of small molecules on Ru, Rh, Ir and NiAl, derived from measurements (three are those of functionals that match molecular beams, one of them RPBE), the mean absolute error was 0.41 eV (46% of the mean size) in rev-vdW-DF2, 0.50 (55%) in r²SCAN+rVV10, 0.35 (39%) in optB88-vdW and 0.16 (18%) in RPBE. On average rev-vdW-DF2 put the 7 from the gas 0.56 eV (77%) too low, the 5 splittings on the surface 0.29 eV (31%) too low and the 3 recombinations 0.28 eV (22%) too high. In rev-vdW-DF2, 29 differences between them of over 0.2 eV (0.87 on average) were 58% off, and 86% had the right sign. So rev-vdW-DF2 missed our pass mark (0.2 eV and 25%, with differences under 50% off and 85% right in sign). RPBE met it. Trends between faces are barely tested. No measured case had a halogen, a precursor or a large ligand, or was on Mo or a silicide.", "In all 26 whole reactions that were checked against tabulated enthalpies (of metal halides, carbonyls and RuO₄), all four methods put the way from the gaseous precursor to the film too far uphill, by a mean 1.6 to 1.9 eV a molecule (47% to 57% of the mean size). Their spread doesn't show this error, and how it's shared among the steps is unknown.", "A random 162 steps were searched again on PET-MAD alone, about three times as hard and from another seed. In rev-vdW-DF2 its top was over 0.1 eV lower (about 14% of a typical barrier) in 24, and that much higher in 11. Only 10 of the lower ones were converged saddles that lead to the products, and those were at most 0.5 eV lower.", "As a test of the program alone, VASP made r²SCAN+rVV10 single points on the same structures for 1099 steps of smaller fragments without spin. Its barriers differed from our DFT code's by a mean 0.004 eV (0.6% of their mean size), and by at most 0.03."], "outcome": "On the lowest proposed path DFT couldn't converge this step's saddle, so the barrier is only an estimate, which may be too high or too low. The top is no stationary point: DFT relaxed it with its reacting coordinates held where PET-MAD's path was highest, and with springs on any other bond within the adsorbate that was about to part. ", "reaction_energy_eV": {"rev-vdW-DF2": -0.48, "r²SCAN+rVV10": -0.54, "optB88-vdW": -0.27, "RPBE": -0.16, "range": "0.38 eV, 105% of their mean size (0.27 eV without RPBE)", "signs": "agree"}, "in_rev-vdW-DF2": {"apart": {"Ru(acac)(CO)2*": "Ru to 4 Ru; H to 1 Ru; C to 1 Ru (×4); O to 1 Ru", "Ru(acac)(CO)*": "Ru to 4 Ru; C to 1 Ru (×2); O to 1 Ru (×2); C to 3 Ru", "CO*": "C to 4 Ru"}, "at_the_top": {"bonds_to_the_slab_Å": {"Ru1–Ru(s)": [2.5, 2.59, 2.7, 2.75], "H3–Ru(s)": [2.01], "C6–Ru(s)": [2.25], "O7–Ru(s)": [2.13], "C8–Ru(s)": [2.23], "C16–Ru(s)": [2.02], "C18–Ru(s)": [1.9, 2.41]}, "own_bonds_Å": {"C2–C6": 1.51, "Ru1–O7": 2.06, "C6–O7": 1.38, "C6–C8": 1.45, "C8–C10": 1.44, "C10–C11": 1.5, "Ru1–O15": 2.07, "C10–O15": 1.27, "Ru1–C16": 2.01, "C16–O17": 1.18, "C18–O19": 1.18}, "bader_charge_e": -0.87, "bader_charges_e": {"Ru1": 0.64, "C2": -0.01, "C6": 0.41, "O7": -1.01, "C8": -0.14, "C10": 0.8, "C11": 0.01, "O15": -1.08, "C16": 0.71, "O17": -1.08, "C18": 0.74, "O19": -1.1}, "work_function_eV": {"clean": 5.2, "with_it": 4.85}, "d_band_centre_of_the_bonded_atoms_when_clean_eV": -1.37, "largest_move_of_a_slab_atom_Å": 0.15, "wavenumbers_cm-1": "30 45 53 62 70 90 99 105 154 155 194 209 229 239 244 262 271 295 334 374 378 389 417 421 425 433 494 548 571 644 788 827 897 954 976 989 1010 1097 1193 1216 1321 1338 1366 1381 1409 1425 1471 1491 1779 1836 2506 2932 2937 3001 3043 3050 3051", "structure_Å": "Ru1 0.00 0.00 1.71; C2 1.09 -4.12 2.57; H3 0.42 -4.80 1.96; H4 0.52 -4.05 3.51; H5 2.04 -4.64 2.75; C6 1.30 -2.73 2.02; O7 0.10 -2.05 1.89; C8 2.52 -2.03 2.36; H9 3.35 -2.68 2.65; C10 2.59 -0.71 2.93; C11 3.87 -0.30 3.62; H12 3.82 -0.61 4.68; H13 3.99 0.79 3.58; H14 4.74 -0.80 3.17; O15 1.63 0.11 2.98; C16 -0.69 1.84 2.11; O17 -1.06 2.40 3.09; C18 -2.88 -0.98 1.72; O19 -3.12 -1.40 2.79; Ru(s) -0.21 -1.89 -0.21; Ru(s) 1.52 0.28 -0.25; Ru(s) -0.46 1.98 0.10; Ru(s) -2.23 -0.19 0.13; Ru(s) 0.65 -4.40 0.00; Ru(s) 2.44 -2.26 0.14; Ru(s) -4.01 -2.26 0.03"}}, "notes": ["Whatever has over nine atoms other than H is in a wider cell than the rest. Each energy is taken against its own cell's clean slab."], "run_times": ["a search for a fragment's poses with the learned potential PET-MAD (115 atoms): 897 s on 16 vCPUs (AMD EPYC).", "a search for a step's saddles with the learned potential PET-MAD (115 atoms): 991 s on 16 vCPUs (AMD EPYC).", "rev-vdW-DF2 search for a saddle and its ends in our DFT code, with the learned potential PET-MAD choosing the steps, 2 runs (115 atoms): 1,143 to 4,429 s each on 16 vCPUs (AMD EPYC).", "rev-vdW-DF2 relaxation of a slab in our DFT code (96 atoms): 107 s on 16 vCPUs (Intel Xeon).", "rev-vdW-DF2 single point on a slab in our DFT code, with a search for lower electronic states, 3 runs (96 to 115 atoms): 45 to 828 s each on 16 vCPUs (AMD EPYC, Intel Xeon).", "r²SCAN+rVV10 single point on a slab in our DFT code, with a search for lower electronic states, 2 runs (96 to 115 atoms): 422 to 871 s each on 16 vCPUs (Intel Xeon).", "optB88-vdW single point on a slab in our DFT code, with a search for lower electronic states, 2 runs (96 to 115 atoms): 58 to 80 s each on 16 vCPUs (AMD EPYC).", "RPBE single point on a slab in our DFT code, with a search for lower electronic states, 2 runs (96 to 115 atoms): 39 to 85 s each on 16 vCPUs (AMD EPYC, Intel Xeon).", "searches for saddles and their ends with a learned potential, and not DFT (115 atoms): 37 s on one shared H100.", "rev-vdW-DF2 force constants of an adsorbate by finite differences in our DFT code, 4 runs (115 atoms): 1,245 to 1,550 s each on 16 vCPUs (AMD EPYC, Intel Xeon)."]}